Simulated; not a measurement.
{"formula": "BaLaBiCuO5", "space_group": "P4mm", "property": "electric field gradients and quadrupole couplings", "method": {"name": "r²SCAN+U (U = 3 eV on Cu)", "program": "dft", "known_error": "In our tests on 74 crystals, none a known magnet or with a U, 83 quadrupole couplings lay typically 10% from the measured ones, but small ones can be far off, and in four salts with nearly degenerate d orbitals Fe's Mössbauer splittings were mostly 1.6 to 3 times too large."}, "notes": ["The gradients are for atoms at rest. Vzz is the tensor's principal value of largest size. A coupling is the size of eQVzz/h, for the isotope's tabulated quadrupole moment Q (Stone, IAEA, INDC(NDS)-0833, 2021, and for Bi arXiv:2503.19488). A site's number counts its element's sites in the structure's order. The gradients are calculated with harder PAW data than usual, which can change the gradients at elements other than Bi by about a tenth.", "Spin–orbit coupling is left out, which can move the gradients at and beside Bi. In our tests it moved some heavy elements' by next to nothing, and Bi's in Bi₂Se₃ by over half.", "The gradients are those of the magnetic state, whose order, uneven filling of the orbitals or slight distortion can give a site a gradient or an asymmetry that the structure's symmetry forbids. Where it makes a site's atoms differ, the largest is given. An NQR line leaves out the hyperfine field of that order, which would split it.", "The remaining notes are on the crystal's structure and ground state.", "In our tests on ten oxides and oxychlorides of divalent Cu, the gap in r²SCAN with a U missed measured ones by 0.4 eV on average, and was from 1.0 too narrow to 0.4 too wide.", "r²SCAN+U can choose the wrong magnetic order, or give one to a crystal that really has none.", "Where Cu is beyond divalent, the gap and the moments can be false: r²SCAN with a U gave both to LaCuO₃, whose films are paramagnetic metals (Wang et al., arXiv:2504.07369, 2025)."], "caution": "The crystal's structure or ground state is in some doubt; see the notes after the results.", "values": {"sites": {"Ba": {"Vzz_1e21_V_per_m2": 15.5, "asymmetry": 0.0, "isotope": "137Ba", "quadrupole_coupling_size_MHz": 88.5, "highest_NQR_line_MHz": 44.2}, "La": {"Vzz_1e21_V_per_m2": -8.24, "asymmetry": 0.0, "isotope": "139La", "quadrupole_coupling_size_MHz": 41.1, "highest_NQR_line_MHz": 8.8}, "Bi": {"Vzz_1e21_V_per_m2": -11.6, "asymmetry": 0.0, "Vzz_axis": "along c (towards a neighbouring O)", "isotope": "209Bi", "quadrupole_coupling_size_MHz": 119, "highest_NQR_line_MHz": 19.8}, "Cu": {"Vzz_1e21_V_per_m2": -14.0, "asymmetry": 0.0, "isotope": "63Cu", "quadrupole_coupling_size_MHz": 74.3, "highest_NQR_line_MHz": 37.1}, "O1": {"Vzz_1e21_V_per_m2": 2.35, "asymmetry": 0.0, "isotope": "17O", "quadrupole_coupling_size_MHz": 1.45, "highest_NQR_line_MHz": 0.436}, "O2": {"Vzz_1e21_V_per_m2": 10.4, "asymmetry": 0.21, "isotope": "17O", "quadrupole_coupling_size_MHz": 6.46, "highest_NQR_line_MHz": 1.92}, "O3": {"Vzz_1e21_V_per_m2": -5.82, "asymmetry": 0.69, "isotope": "17O", "quadrupole_coupling_size_MHz": 3.6, "highest_NQR_line_MHz": 1.0}}}, "structure": {"cell": {"a": 4.001, "c": 9.112}, "sites": [["Ba", "1a", 0, 0, 0], ["La", "1a", 0, 0, 0.3963], ["Bi", "1b", 0.5, 0.5, 0.673], ["Cu", "1b", 0.5, 0.5, 0.1936], ["O", "1b", 0.5, 0.5, 0.9348], ["O", "2c", 0.5, 0, 0.2195], ["O", "2c", 0.5, 0, 0.5579]], "relaxed_in": "r²SCAN+U (U = 3 eV on Cu)", "starting_structure": "a calculated one from the Alexandria database"}, "ground_state": {"method": "r²SCAN+U", "program": "dft", "energy_above_hull_meV_per_atom": 83, "magnetic_order": "antiferromagnetic"}, "notes_on_the_results": {"notes": ["By Löwdin's projections, Bi's p orbital along the axis of Vzz holds 0.60 electrons, and the two across it 0.56 each on average. These counts move charge from anions to cations, so they compare only between sites with like neighbours, and to about 0.03 electron. In our tests an imbalance of under 0.2 electron followed the gradient poorly.", "The remaining notes are on the crystal's structure and ground state.", "The electrons with a U may settle in several states, and this is the lowest that a search found in this cell."]}, "run_times": {"this_property": ["r²SCAN+U single point with electric field gradients (18 atoms, 147 k-points, spin-polarised, 800 eV cutoff): 2.1 min on 16 vCPUs (Intel Xeon).", "r²SCAN+U single point (18 atoms, 147 k-points, spin-polarised): 42 s on 16 vCPUs (Intel Xeon).", "Together these used 46 vCPU-minutes."]}}